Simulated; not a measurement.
{"formula": "CdZnS2", "space_group": "P-4m2", "property": "point defect", "of": {"defect": "Cd on Zn's site"}, "method": {"name": "DD-RSH-CAM supercell at one k-point, with the atoms held where r²SCAN left them after a search in PBEsol, and corrected for its size", "program": "VASP 6.6.1, with our DFT code for the band gap and the permittivities, and pydefect 0.10.1 for the correction", "known_error": "This sort of defect wasn't checked systematically, but donors' levels deeper than 0.1 eV were 0.4 eV from measured ones on average, and anion vacancies' 0.2 eV."}, "notes": ["Charges from +2 to −2 were calculated, in a supercell of 48 atoms whose images lie 10.5 Å apart. There, at one k-point, VASP relaxed 14 defect structures with PBEsol, and then, with r²SCAN, the best at each charge that the defect held. A relaxation stops, often at its first step in the second functional, once it is predicted to gain under 4 meV more in the first or 8 meV in the second, and that gain is counted. One that runs out of steps may have up to 50 meV left. The size correction (after Kumagai and Oba) uses a static permittivity of 8.8 to 9.1 by axis.", "An electron that might trap itself beside it wasn't sought. Only the nearest neighbours are listed, so longer bonds may be left out.", "The remaining notes are on the crystal's structure and ground state.", "The gap in r²SCAN is typically 20 to 30% too narrow, by our tests."], "structure": {"cell": {"a": 3.953, "c": 5.709}, "sites": [["Cd", "1a", 0, 0, 0], ["Zn", "1c", 0.5, 0.5, 0.5], ["S", "2g", 0, 0.5, 0.276]], "relaxed_in": "r²SCAN", "starting_structure": "a calculated one from the Materials Project"}, "values": {"host_band_gap_eV": 3.15, "stable_charges": [0], "transition_levels": []}, "ground_state": {"method": "r²SCAN", "program": "our DFT code", "energy_above_hull_meV_per_atom": 20, "magnetic_order": "none"}, "notes_on_the_results": {"notes": ["VASP then ran DD-RSH-CAM on two of the defect's structures and on the perfect cell, with the atoms held. Those are the states that were stable in r²SCAN or might become so, and the hybrid hasn't tested any other charge. The valence-band top is the perfect cell's highest level, moved by r²SCAN's step from its k-point to the true top, and the gap of 3.2 eV is DD-RSH-CAM's by our DFT code. DD-RSH-CAM's share of exact exchange falls from 100% at short range to 18% at long range, which is the inverse of the crystal's electronic permittivity, and is half way between at 0.4 Å.", "The defect is neutral at every Fermi level, with no level found in the gap. No positive state was found to be stable in the gap (though the crossing (+2/0) lies only 0.20 eV inside the valence band). No negative state was found to be stable in the gap.", "Counting from the valence-band top, the study from r²SCAN's energies, in HSE06's gap of 2.5 eV, has no level in the gap.", "At a charge of 0, it has 4 S at 2.52 Å, where Zn had 4 S at 2.35 Å.", "The remaining notes are on the crystal's structure and ground state.", "Another structure of this formula, one built by analogy in space group I-42d, lies 12 meV per atom below the crystal."]}, "run_times": {"this_property": ["Our DFT code, r²SCAN DFPT permittivity and Born charges with their ground state (4 atoms, 150 k-points, 600-point k-mesh for the field's response in a reduced basis): 75 s on 4 vCPUs (Intel Xeon).", "Our DFT code, RPA@r²SCAN dielectric matrix at one q-point with its ground state (4 atoms, 4 k-points, 801 empty bands, 150 eV screening cutoff): 10 s on 4 vCPUs (Intel Xeon).", "Our DFT code, DD-RSH-CAM single point (4 atoms, 108 k-points): 38 s on 16 vCPUs (Intel Xeon).", "Our DFT code, r²SCAN single point (4 atoms, 96 k-points): 2 s on 4 vCPUs (Intel Xeon).", "Our DFT code, HSE06 single point (4 atoms, 108 k-points): 6 s on 16 vCPUs (Intel Xeon).", "Our DFT code, r²SCAN single point with band energies (4 atoms, 216 k-points, bands at 4 k-points): 4 s on 4 vCPUs (Intel Xeon).", "Our DFT code, r²SCAN DFPT Γ-point phonons, permittivity and Born charges with their ground state (4 atoms, 150 k-points, 600-point k-mesh for the field's response in a reduced basis): 1.7 min on 4 vCPUs (Intel Xeon).", "pydefect, finite-size charge corrections, 16 runs: 1 to 3 s each on 4 vCPUs, summing to 40 s.", "Its runs, timed or not, include those on the perfect crystal, and the semilocal search for the defect's structures."]}}